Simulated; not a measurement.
{"formula": "Si", "crystal": "Si", "space_group": "Fd-3m", "property": "how much a point defect lowers the lattice thermal conductivity", "of": {"defect": "N on Si's site", "site": "8a (0.125, 0.125, 0.125)", "charge": -1, "unpaired_electrons": 0, "guest's_distance_from_that_site_in_r²SCAN_Å": 0.79, "masses_amu": {"N": 14.0, "Si": 28.1}, "1e20_per_cm3_as_percent_of_the_atoms": 0.2}, "series": ["Defects on Si's site in Si, at a charge of −1, as scatterers of heat", "N on Si's site in Si, at each charge, as a scatterer of heat", "N on Si's site in different crystals, at a charge of −1, as a scatterer of heat"], "method": {"programs": "VASP 6.6.1 for the forces, phono3py 4.13 for three-phonon scattering and the Boltzmann equation, FourPhonon 1.3 for four-phonon scattering, and our own scripts for the sum over the three lowest branches, isotope scattering (by Tamura's formula), relaxations, force constants and T-matrix", "steps": ["The defect's spin and starting structure were taken from a separate search of ours in VASP, among several structures. By that search's energies in r²SCAN, set against HSE06's band edges, this is its stable charge for Fermi levels from 0.96 to 1.14 eV above the valence-band top, in a gap of 1.14 eV.", "It was relaxed in r²SCAN in supercells of 64 and 216 sites, and from r²SCAN's structure in HSE06 and in PBEsol in 64, each at that method's own lattice constants, in a uniform background charge. Since one k-point can distort a defect in the small supercell, r²SCAN relaxed it there with 4 symmetric ones, and the force that one alone then leaves was taken out of the other two methods' relaxations. Its distances and stretching constants are given for the large supercell in r²SCAN, and for the small one in the other two.", "In each of those, force constants were calculated for the guest and its first neighbours, and for any far-moved or spin-bearing atoms and their neighbours, by moves of ±0.02 Å, with symmetry used for equivalent atoms. In r²SCAN's small supercell that was done for the nearest 20 atoms, out to about the second neighbours, and every method takes the outer ones' part from there. HSE06 and PBEsol take the change from the small supercell to the large one from r²SCAN. Further out, to about 11 Å, the change in the force constants comes from the defect's strain and the pure crystal's third-order constants.", "Each phonon's rate of scattering is the T-matrix's, which holds to all orders for one defect in an endless crystal (after Mingo and others, 2010). It's averaged over the defect's orientations, multiplied by the concentration, and added to the phonon's other rates. A rate that is given for a frequency is a weighted mean over the phonons within about 12% of it, each scaled to it as the fourth power (or within about 20% and as the square, for the pure crystal's). So near a sharp resonance it can be far from the rate at that very frequency. Mass and bonds interfere, so their separate parts don't add up to the whole. A resonance here is a frequency at which one scattering channel's phase shift rises through an odd multiple of π/2, where that channel scatters as strongly as it can. It may be sharp or very broad, and is counted only if the shift goes on by at least 0.1π before it falls back. The shifts are found with the crystal's spectrum smoothed over about 0.2% of its highest frequency, so a resonance that needs a sharper feature of that spectrum, such as a flat band's edge, isn't counted. In 200 tests on coarser grids of frequencies and wavevectors, 96% gave the same result within 3%. In the others the lowest resonance moved by up to 60%, or was found on only one grid.", "The pure crystal was relaxed in each method, at 0 K and with no thermal expansion. HSE06's was relaxed in r²SCAN with the hybrid's change in the forces and stress added, as found in a supercell of 64 atoms.", "Its harmonic force constants come from moving each atom by ±0.02 Å, in r²SCAN in a supercell of 216 atoms. HSE06's and PBEsol's are those, plus the method's own difference from r²SCAN in 64 atoms. Each supercell has one k-point, away from Γ, and a cutoff of 420 eV.", "Its third- and fourth-order constants were fitted to the forces in small, randomly shaken supercells, in r²SCAN and in PBEsol. HSE06 has no fit of its own. It takes r²SCAN's, with the third order multiplied by 1.02, the ratio of the two methods' cubic forces in one shaken supercell.", "The conductivity is the lattice's alone, with three-phonon, four-phonon and natural isotope scattering, and is a mean over directions unless one is named. Relaxation times were summed over a mesh of 29,791 wavevectors, except in the three lowest branches, which our own script summed over 6,000 distinct ones that crowd towards Γ. There the three- and four-phonon rates are interpolated, with the three-phonon ones near Γ calculated on meshes two and four times as fine. For longer waves than were calculated, both are taken to fall as the square of the frequency. What the full solution of the Boltzmann equation adds to the relaxation times' result was taken from a mesh of 9,261 wavevectors, and the tunnelling between branches was added."], "known_error": "This method missed our pass mark against measurements at 300 K. For 11 impurities that give few free carriers, r²SCAN's added thermal resistivity is typically off by a factor of 1.6, either way, where the mark was 1.5. The worst three are off by 2.5 to 3, and the conductivity itself typically by 22%. Of 21 pairs of their samples that differ clearly, 15 are in the right order. A twelfth impurity gave no result. It's much worse for dopants that give free carriers. For five in Si, 3C-SiC and GaN, the measured added resistivity is typically four times r²SCAN's, and can be far more, probably because the carriers' own scattering is left out. So these values aren't those of a crystal with that many free carriers. The change in the force constants is cut off beyond the nearest atoms, in every method alike. Against r²SCAN's own forces for a frozen sound wave, on ten dopants, that put the bonds' part of the scattering off by about 10% in the middle of the acoustic band, and by a typical factor of 1.5 (2.7 at worst) at the lowest frequencies tested, either way. Against published calculations of 12 defects, r²SCAN's added resistivity is within 40% for nine. For three shallow dopants it's about two to four times smaller than theirs, which we haven't explained."}, "results": {"r²SCAN": {"mean_conductivity_at_300_K_without_free_carriers_W_per_m_K": {"pure": 159, "1e17 per cm³": 158, "1e18 per cm³": 154, "1e19 per cm³": 128, "1e20 per cm³": 66.1, "1e21 per cm³": 21.4}, "defects_per_cm3_that_lower_it_by": {"a tenth": 3.9e+18, "half": 6.2e+19}, "with_1e20_defects_per_cm3": {"fall_at_300_K_percent": 58, "added_thermal_resistivity_at_300_K_m_K_per_kW": 8.8, "conductivity_at_300_K_with_part_of_the_scattering_W_per_m_K": {"the change of mass alone": 143, "the change of the bonds alone": 64.1}, "other_conductivities_W_per_m_K": {"at 200 K": {"pure": 285, "with_defects": 93.1}, "at 400 K": {"pure": 110, "with_defects": 53.0}, "at 600 K": {"pure": 67.1, "with_defects": 38.6}, "with boundaries that limit free paths to 20 nm, at 300 K": {"pure": 17.9, "with_defects": 12.6}, "with boundaries that limit free paths to 100 nm, at 300 K": {"pure": 46.2, "with_defects": 23.0}, "with boundaries that limit free paths to 1000 nm, at 300 K": {"pure": 95.0, "with_defects": 35.3}}, "below_which_half_of_the_heat_is_carried_by_relaxation_times_at_300_K": {"frequency_THz": {"pure": 3.1}, "free_path_nm": {"pure": 370}}, "mean_scattering_rates_of_phonons_at_300_K_per_ns": {"1 THz": {"by_the_defects": 0.39, "by_their_mass_alone": 0.0065, "by_their_bonds_alone": 0.39, "in_the_pure_crystal": 0.95}, "1.5 THz": {"by_the_defects": 2.5, "by_their_mass_alone": 0.034, "by_their_bonds_alone": 2.6, "in_the_pure_crystal": 2.5}, "2 THz": {"by_the_defects": 13, "by_their_mass_alone": 0.11, "by_their_bonds_alone": 14, "in_the_pure_crystal": 5.5}, "3 THz": {"by_the_defects": 200, "by_their_mass_alone": 0.75, "by_their_bonds_alone": 220, "in_the_pure_crystal": 14}, "4 THz": {"by_the_defects": 90, "by_their_mass_alone": 4.6, "by_their_bonds_alone": 98, "in_the_pure_crystal": 41}, "6 THz": {"by_the_defects": 130, "by_their_mass_alone": 17, "by_their_bonds_alone": 130, "in_the_pure_crystal": 53}}}, "lowest_resonance": {"frequency_THz": 7.0}, "the_guest's_neighbours": [{"to": "3 Si", "distance_Å": 1.82, "stretching_constant_eV_per_Å2": 9.5}, {"to": "1 Si", "distance_Å": 3.1, "stretching_constant_eV_per_Å2": 1.4}], "Si's_neighbours_in_the_pure_crystal": [{"to": "4 Si", "distance_Å": 2.36, "stretching_constant_eV_per_Å2": 7.8}], "principal_stiffnesses_against_moving_that_atom_alone_eV_per_Å2": {"N": [4.5, 19.8, 19.8], "Si in the pure crystal": [13.8, 13.8, 13.8]}}, "HSE06": {"mean_conductivity_at_300_K_without_free_carriers_W_per_m_K": {"pure": 167, "1e17 per cm³": 167, "1e18 per cm³": 161, "1e19 per cm³": 132, "1e20 per cm³": 67.8, "1e21 per cm³": 21.7}, "defects_per_cm3_that_lower_it_by": {"a tenth": 3.4e+18, "half": 5.8e+19}, "with_1e20_defects_per_cm3": {"fall_at_300_K_percent": 60, "added_thermal_resistivity_at_300_K_m_K_per_kW": 8.8, "conductivity_at_300_K_with_part_of_the_scattering_W_per_m_K": {"the change of mass alone": 152, "the change of the bonds alone": 66.2}, "other_conductivities_W_per_m_K": {"at 200 K": {"pure": 302, "with_defects": 95.2}, "at 400 K": {"pure": 116, "with_defects": 54.6}, "at 600 K": {"pure": 70.9, "with_defects": 39.9}, "with boundaries that limit free paths to 20 nm, at 300 K": {"pure": 18.1, "with_defects": 12.7}, "with boundaries that limit free paths to 100 nm, at 300 K": {"pure": 46.6, "with_defects": 23.2}, "with boundaries that limit free paths to 1000 nm, at 300 K": {"pure": 97.0, "with_defects": 35.3}}, "below_which_half_of_the_heat_is_carried_by_relaxation_times_at_300_K": {"frequency_THz": {"pure": 3.0}, "free_path_nm": {"pure": 440}}, "mean_scattering_rates_of_phonons_at_300_K_per_ns": {"1 THz": {"by_the_defects": 0.41, "by_their_mass_alone": 0.0064, "by_their_bonds_alone": 0.41, "in_the_pure_crystal": 0.88}, "1.5 THz": {"by_the_defects": 2.8, "by_their_mass_alone": 0.033, "by_their_bonds_alone": 2.9, "in_the_pure_crystal": 2.3}, "2 THz": {"by_the_defects": 15, "by_their_mass_alone": 0.11, "by_their_bonds_alone": 16, "in_the_pure_crystal": 5.0}, "3 THz": {"by_the_defects": 230, "by_their_mass_alone": 0.75, "by_their_bonds_alone": 230, "in_the_pure_crystal": 13}, "4 THz": {"by_the_defects": 87, "by_their_mass_alone": 4.6, "by_their_bonds_alone": 88, "in_the_pure_crystal": 39}, "6 THz": {"by_the_defects": 130, "by_their_mass_alone": 17, "by_their_bonds_alone": 130, "in_the_pure_crystal": 56}}}, "lowest_resonance": {"frequency_THz": 3.0}, "the_guest's_neighbours": [{"to": "3 Si", "distance_Å": 1.83}, {"to": "1 Si", "distance_Å": 3.05}], "Si's_neighbours_in_the_pure_crystal": [{"to": "4 Si", "distance_Å": 2.35, "stretching_constant_eV_per_Å2": 8.1}], "principal_stiffnesses_against_moving_that_atom_alone_eV_per_Å2": {"N": [5.1, 21.2, 21.2], "Si in the pure crystal": [14.3, 14.3, 14.3]}}, "PBEsol": {"mean_conductivity_at_300_K_without_free_carriers_W_per_m_K": {"pure": 127, "1e17 per cm³": 127, "1e18 per cm³": 122, "1e19 per cm³": 97.3, "1e20 per cm³": 48.8, "1e21 per cm³": 15.1}, "defects_per_cm3_that_lower_it_by": {"a tenth": 2.7e+18, "half": 5.1e+19}, "with_1e20_defects_per_cm3": {"fall_at_300_K_percent": 62, "added_thermal_resistivity_at_300_K_m_K_per_kW": 13, "conductivity_at_300_K_with_part_of_the_scattering_W_per_m_K": {"the change of mass alone": 118, "the change of the bonds alone": 48.3}, "other_conductivities_W_per_m_K": {"at 200 K": {"pure": 231, "with_defects": 67.0}, "at 400 K": {"pure": 87.3, "with_defects": 39.4}, "at 600 K": {"pure": 52.9, "with_defects": 28.8}, "with boundaries that limit free paths to 20 nm, at 300 K": {"pure": 15.3, "with_defects": 10.6}, "with boundaries that limit free paths to 100 nm, at 300 K": {"pure": 36.2, "with_defects": 17.9}, "with boundaries that limit free paths to 1000 nm, at 300 K": {"pure": 73.1, "with_defects": 26.0}}, "below_which_half_of_the_heat_is_carried_by_relaxation_times_at_300_K": {"frequency_THz": {"pure": 2.6}, "free_path_nm": {"pure": 540}}, "mean_scattering_rates_of_phonons_at_300_K_per_ns": {"1 THz": {"by_the_defects": 0.93, "by_their_mass_alone": 0.008, "by_their_bonds_alone": 0.95, "in_the_pure_crystal": 1.1}, "1.5 THz": {"by_the_defects": 7.2, "by_their_mass_alone": 0.042, "by_their_bonds_alone": 7.8, "in_the_pure_crystal": 2.8}, "2 THz": {"by_the_defects": 55, "by_their_mass_alone": 0.14, "by_their_bonds_alone": 69, "in_the_pure_crystal": 6.3}, "3 THz": {"by_the_defects": 150, "by_their_mass_alone": 1.4, "by_their_bonds_alone": 130, "in_the_pure_crystal": 21}, "4 THz": {"by_the_defects": 100, "by_their_mass_alone": 7.8, "by_their_bonds_alone": 100, "in_the_pure_crystal": 66}, "6 THz": {"by_the_defects": 130, "by_their_mass_alone": 22, "by_their_bonds_alone": 150, "in_the_pure_crystal": 84}}}, "lowest_resonance": {"frequency_THz": 2.6}, "the_guest's_neighbours": [{"to": "3 Si", "distance_Å": 1.84}, {"to": "1 Si", "distance_Å": 3.01}], "Si's_neighbours_in_the_pure_crystal": [{"to": "4 Si", "distance_Å": 2.35, "stretching_constant_eV_per_Å2": 7.7}], "principal_stiffnesses_against_moving_that_atom_alone_eV_per_Å2": {"N": [2.5, 19.3, 19.3], "Si in the pure crystal": [13.1, 13.1, 13.1]}}}, "agreement": "At 300 K, 1e20 of these defects per cm³ lower the mean conductivity by 58% in r²SCAN, 60% in HSE06 and 62% in PBEsol. So the methods roughly agree on the added resistivity, whose largest value is 1.44 times the smallest. Beside that of the Si that it replaces, the guest's mean stiffness is 7% higher in r²SCAN, 11% higher in HSE06 and 4% higher in PBEsol. In every method the change of the bonds alone scatters more than that of mass. The lowest resonance is at 7.0 THz in r²SCAN, 3.0 THz in HSE06 and 2.6 THz in PBEsol.", "structure": {"host": {"cell_in_Å": {"r²SCAN": {"a": 5.44}, "HSE06": {"a": 5.432}, "PBEsol": {"a": 5.436}}, "sites_in_r²SCAN": [["Si", "8a", 0.125, 0.125, 0.125]], "origin_choice": 2, "starting_structure": "a measured one from the Crystallography Open Database"}, "the_guest's_place_in_r²SCAN_as_fractions_of_the_cell": [0.209, 0.041, 0.041], "nearby_atoms_in_r²SCAN_in_Å_from_the_guest_with_x_along_a_and_y_in_the_plane_of_a_and_b": [["N", 0.0, 0.0, 0.0], ["Si", 0.78, -0.78, 1.46], ["Si", 0.78, 1.46, -0.78], ["Si", -1.46, -0.78, -0.78], ["Si", -1.79, 1.79, 1.79], ["Si", -0.42, -2.27, -2.27], ["Si", 2.27, 0.42, -2.27], ["Si", 2.27, -2.27, 0.42], ["Si", -3.04, -2.14, 0.47], ["Si", 2.14, 3.04, 0.47], ["Si", -0.47, 3.04, -2.14], ["Si", -3.04, 0.47, -2.14], ["Si", -0.47, -2.14, 3.04], ["Si", 2.14, 0.47, 3.04], ["Si", 3.65, -0.93, -0.93], ["Si", 0.93, -3.65, -0.93], ["Si", 0.93, -0.93, -3.65]]}, "notes": {"on all the methods": ["These values are for this defect alone, spread at random, with no clusters or precipitates. The higher concentrations may be far more than the crystal can dissolve.", "A charged defect comes with free carriers or with other defects that balance its charge, and their own scattering is left out, as is any heat that carriers conduct. For a shallow dopant, the free carriers can scatter more than the dopant does.", "In r²SCAN the guest has moved 0.8 Å off the site of the Si that it replaces, so it isn't a plain substitution.", "Spin–orbit coupling is left out.", "In r²SCAN, the added resistivity at 1e20 per cm³ changes by 2.5% without the finest mesh of wavevectors, by relaxation times, and by 12% if the second neighbours' own force constants come from the strain alone.", "In the small supercell, one k-point leaves a force of up to 0.23 eV/Å in r²SCAN on the structure that was relaxed with several. So the defect feels its periodic images strongly there, and the other methods' differences from r²SCAN are less sure.", "The pure crystal's own force constants and scattering rates were calculated once beforehand, in 83 core-hours, which the runs below leave out.", "VASP prints its BRMIX warning once in a charged cell's first, rough run, since that starts from neutral atoms' density. That one is harmless."], "on PBEsol": ["Its highest filled level lies only 0.20 eV below the lowest empty one of that spin. The force constants are sensitive to that gap, and phonons may also scatter by exciting the electrons, which is left out."]}, "run_times": ["r²SCAN relaxation in VASP, 2 runs (64 to 216 atoms): 358 to 672 s each on 32 vCPUs (Intel Xeon).", "r²SCAN relaxation in VASP (64 atoms): 39 s on 16 vCPUs (Intel Xeon).", "r²SCAN force constants in VASP (64 atoms): 1,113 s on 16 vCPUs (AMD EPYC).", "the change in the force constants, and the supercell's stability, 4 runs: 2 s each on 4 vCPUs (AMD EPYC).", "r²SCAN force constants in VASP, 5 runs (216 atoms): 680 to 1,786 s each on 32 vCPUs (AMD EPYC, Intel Xeon).", "the T-matrix, and the Boltzmann equation in phono3py, 3 runs: 274 to 487 s each on 16 vCPUs (AMD EPYC, Intel Xeon).", "the scattering's phase shifts, for any resonances, 3 runs: 73 to 97 s each on 16 vCPUs (AMD EPYC, Intel Xeon).", "HSE06 relaxation in VASP (64 atoms): 343 s on 16 vCPUs (AMD EPYC).", "HSE06 force constants in VASP, 2 runs (64 atoms): 395 to 1,551 s each on 16 vCPUs (AMD EPYC, Intel Xeon).", "PBEsol relaxation in VASP (64 atoms): 94 s on 16 vCPUs (AMD EPYC).", "PBEsol force constants in VASP (64 atoms): 382 s on 16 vCPUs (AMD EPYC)."]}